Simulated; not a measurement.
{"property": "how strain changes a hop's barrier", "host": "orthorhombic NiSi", "formula": "NiSi", "defect": "an interstitial B", "symbol": "B_i", "method": "Plane-wave PAW DFT, in a supercell of 96 sites with 4×4×4 k-points, Methfessel–Paxton smearing of 0.2 eV and the defect's own symmetry, at 0 K and without vibrations, dispersion or spin–orbit coupling. The starts are the lowest form and the highest saddle of the lowest path for long-range travel that a search with elastic bands had found in r²SCAN, without strain and with an older build. PBEsol relaxed the atoms to 0.005 eV/Å without strain, and to 0.01 at each strain of the series. The saddle, to twice those forces, came from a minimum-mode search on 2×2×2 k-points that tested its curvature and order once but not its ends, and was mostly followed by relaxations across that mode and our own Newton steps along it. r²SCAN and RPBE each moved the atoms again, without strain. Each method has its own lattice and elastic constants, and its cutoff's middle is 390 eV in PBEsol, 570 eV in r²SCAN and 390 eV in RPBE. Each relaxed cell was searched for lower electronic states of that symmetry. A strained one starts from the unstrained structure and magnetic order, so another form may come lower under strain. Dipoles come from the stress less the perfect supercell's, averaged over the defect's own symmetry.", "known_error": "This kind missed its check against measurements. The main methods missed five measured migration volumes, all small and four of them in metals, by 93% of their mean size on average, and one in its sign. PBEsol came within 15% on average of ten activation volumes of diffusion in Cu, Ag, Au and Al, but those are mostly the vacancy's formation. Five interstitials' anisotropies at rest in bcc metals came within 4% on average, though four were measured only as one range. No compound or saddle's anisotropy was checked. The k-mesh suits the barrier and the migration volume, in which its error mostly cancels, but is coarse for each state's own relaxation volume and dipole. ", "definitions": "Strain and stress are positive in tension. The conventional cell's a lies along x and its b in the plane of x and y, and tensors are listed as xx, yy, zz, yz, xz and xy. The elastic dipole is minus the formation energy's slope in the strain, with the atoms' chemical potentials fixed. The relaxation volume is that energy's slope in the pressure, where 1 Å³ is 6.24 meV/GPa. It's the crystal's change of volume at a fixed number of sites. An atom's listed neighbours are only its nearest, and may leave out bonds that are over about a tenth longer. The barrier is the saddle's energy over the lowest form's, which needn't lie beside it, and leaves out the defect's formation. The migration dipole is the saddle's less the mean over the lowest form's orientations, and a positive migration volume means that pressure raises the barrier. Under biaxial strain the crystal is a film on the named plane with a free face, and under uniaxial stress a bar along the named direction with free sides, both by linear elasticity.", "notes": ["In this host the slopes under biaxial strain or uniaxial stress depend on the k-mesh, and are rough. In four repeats on a finer k-mesh in this host, a slope under biaxial strain or uniaxial stress moved by 12 to 43% of its record's largest.", "Another form lay within 0.15 eV of the lowest, and could fall below it under strain.", "Another path's top lay within 0.15 eV of this saddle, and could come lower under strain.", "Without strain, one such path runs only along one line, or any equivalent one, and the search found none as low that spreads further."], "host_crystal": {"space_group": "Pnma", "a_b_c_Å": {"PBEsol": [5.099, 3.359, 5.511], "r²SCAN": [5.111, 3.345, 5.568], "RPBE": [5.213, 3.378, 5.667]}, "volume_per_atom_Å3": {"PBEsol": 11.8, "r²SCAN": 11.9, "RPBE": 12.48}, "bulk_modulus_GPa": {"PBEsol": 182, "r²SCAN": 179, "RPBE": 156}, "elastic_constants_in_PBEsol_GPa": {"C11": 294, "C12": 178, "C13": 100, "C22": 244, "C23": 165, "C33": 246, "C44": 119, "C55": 142, "C66": 141}}, "lowest_form": {"structure_in_PBEsol": {"point_group_within_0.04_Å": "m", "in_words": "One B lies between the sites, with 5 Ni at 2.08 to 2.29 Å and 4 Si at 2.10 to 2.15 Å.", "nearest_atoms_Å": ["B 0.00 0.00 0.00", "Si 0.08 -1.83 1.04", "Si 0.08 1.83 1.04", "Si 2.12 0.00 -0.06", "Ni -1.47 0.00 1.47", "Si -0.70 0.00 -2.04", "Ni 0.94 1.59 -1.23", "Ni 0.94 -1.59 -1.23", "Ni -1.54 -1.59 -0.57", "Ni -1.54 1.59 -0.57"]}, "Bader_charges_and_volumes_in_PBEsol": "B -0.87 e and 8.4 Å³; the perfect host's Ni -0.57 e and 12.2 Å³; the perfect host's Si +0.57 e and 11.4 Å³", "elastic_dipole_eV": {"PBEsol": [7.3, 8.8, 4.6, 0.0, 1.3, 0.0], "r²SCAN": [6.7, 9.0, 4.3, 0.0, 1.3, 0.0], "RPBE": [5.9, 8.2, 4.0, 0.0, 1.4, 0.0]}, "relaxation_volume_Å3": {"PBEsol": 5.5, "r²SCAN": 5.5, "RPBE": 5.7}}, "saddle": {"structure_in_PBEsol": {"point_group_within_0.04_Å": "1", "in_words": "One B lies between the sites, with 2 Si at 1.89 to 1.95 Å, 2 Ni at 1.89 to 2.03 Å and 1 Ni at 2.23 Å. The host's other largest moves are Si by 0.52 Å and Ni by 0.37 Å.", "nearest_atoms_Å": ["B 0.00 0.00 0.00", "Ni 0.66 -1.73 -0.37", "Si -1.40 0.50 -1.16", "Si 1.68 0.28 0.97", "Ni 0.52 1.94 -0.32", "Ni -1.84 -1.24 0.29"]}, "Bader_charges_and_volumes_in_PBEsol": "B -1.16 e and 9.7 Å³", "elastic_dipole_eV": {"PBEsol": [12.3, 11.9, 10.0, 0.9, 7.2, -5.6], "r²SCAN": [11.7, 11.9, 10.1, 0.9, 6.8, -5.5], "RPBE": [10.4, 11.0, 9.0, 0.9, 6.2, -4.9]}, "relaxation_volume_Å3": {"PBEsol": 9.8, "r²SCAN": 9.9, "RPBE": 10.2}}, "hop": {"largest_moves_between_its_ends": "B by (1.2, 0.2, -1.7) Å", "barrier_eV": {"PBEsol": 1.02, "r²SCAN": 0.94, "RPBE": 0.77}, "migration_dipole_eV": {"PBEsol": [5.0, 3.1, 5.5, 0.9, 7.2, -5.6], "r²SCAN": [5.0, 3.0, 5.8, 0.9, 6.8, -5.5], "RPBE": [4.5, 2.9, 5.1, 0.9, 6.2, -4.9]}, "migration_volume_Å3": {"PBEsol": 4.4, "r²SCAN": 4.4, "RPBE": 4.5}, "slopes_of_the_barrier": {"meV_per_%_of_biaxial_strain": {"(0 0 1)": {"PBEsol": -22, "r²SCAN": -23, "RPBE": -23}}, "meV_per_%_of_strain_under_uniaxial_stress": {"[1 0 0]": {"PBEsol": -32, "r²SCAN": -33, "RPBE": -28}}}, "classical_rates_with_an_assumed_prefactor_of_1e13_per_s": {"at_400_°C": {"log10_of_hops_per_s": {"PBEsol": 5.4, "r²SCAN": 6.0, "RPBE": 7.2}, "factor_at_1_GPa_of_pressure": {"PBEsol": 0.63, "r²SCAN": 0.62, "RPBE": 0.62}, "range_of_the_methods_in_decades": 1.8}}}, "agreement_of_the_methods": "Each of the defect's volumes and slopes has 3 methods. Of the 5 that aren't close to zero, they agree on every sign, and their range is a median 5% of the largest size.", "series_in_PBEsol": {"hydrostatic_pressure": {"volume_change_%": [-1.5, 0.0, 1.5], "pressure_GPa": [2.82, 0.0, -2.63], "lowest_form": {"mean_distance_from_B_to_its_5_nearest_Ni_Å": [2.215, 2.222, 2.229]}, "saddle": {"mean_distance_from_B_to_its_2_nearest_Si_Å": [1.914, 1.923, 1.932]}, "barrier_eV": [1.091, 1.015, 0.943]}, "biaxial_strain_on_(0 0 1)": {"strain_%": [-2.0, -1.0, 0.0, 1.0, 2.0], "stress_GPa": [-6.68, -3.2, 0.0, 2.91, 5.59], "volume_change_per_unit_strain": 0.92, "lowest_form": {"mean_distance_from_B_to_its_5_nearest_Ni_Å": [2.156, 2.186, 2.222, 2.248, 2.271]}, "saddle": {"mean_distance_from_B_to_its_2_nearest_Si_Å": [1.915, 1.918, 1.923, 1.929, 1.936]}, "barrier_eV": [1.103, 1.045, 1.015, 0.995, 0.968]}, "uniaxial_stress_along_[1 0 0]": {"strain_%": [-1.0, 0.0, 1.0], "stress_GPa": [-1.74, 0.0, 1.46], "volume_change_per_unit_strain": 0.32, "lowest_form": {"mean_distance_from_B_to_its_5_nearest_Ni_Å": [2.22, 2.222, 2.223]}, "saddle": {"mean_distance_from_B_to_its_2_nearest_Si_Å": [1.917, 1.923, 1.928]}, "barrier_eV": [1.048, 1.015, 0.984]}}, "run_times": ["PBEsol relaxation and search for lower states of the perfect supercell, in the DFT code (96 atoms): 40 s on 32 vCPUs (AMD EPYC).", "PBEsol relaxation and search for lower states, in the DFT code (97 atoms): 117 s on 32 vCPUs (AMD EPYC).", "PBEsol relaxations and searches for lower states under strain of the perfect supercell, in the DFT code, 3 runs (96 atoms): 86 to 167 s each on 32 vCPUs (AMD EPYC).", "PBEsol relaxations and searches for lower states under strain, in the DFT code, 3 runs (97 atoms): 240 to 555 s each on 32 vCPUs (AMD EPYC).", "PBEsol saddle search, in the DFT code (97 atoms): 108 s on 32 vCPUs (AMD EPYC).", "PBEsol saddle search and search for lower states, in the DFT code (97 atoms): 186 s on 32 vCPUs (AMD EPYC).", "PBEsol saddle searches and searches for lower states under strain, in the DFT code, 3 runs (97 atoms): 333 to 755 s each on 32 vCPUs (AMD EPYC).", "r²SCAN relaxation and search for lower states of the perfect supercell, in the DFT code (96 atoms): 93 s on 32 vCPUs (AMD EPYC).", "r²SCAN relaxation and search for lower states, in the DFT code (97 atoms): 301 s on 32 vCPUs (AMD EPYC).", "r²SCAN saddle search and search for lower states, in the DFT code (97 atoms): 522 s on 32 vCPUs (AMD EPYC).", "RPBE relaxation and search for lower states of the perfect supercell, in the DFT code (96 atoms): 44 s on 32 vCPUs (AMD EPYC).", "RPBE relaxation and search for lower states, in the DFT code (97 atoms): 181 s on 32 vCPUs (AMD EPYC).", "RPBE saddle search and search for lower states, in the DFT code (97 atoms): 269 s on 32 vCPUs (AMD EPYC)."]}